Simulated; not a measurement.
{"step": "SiCl4* → SiCl3* + Cl*", "covered_by": "Cl*, 14 in the cell, or 9.1 a nm²", "face": "NbSi₂(10-12)", "about": "Part of a network of reactions for the thermal atomic layer deposition of NbSi2 on itself. The slab was cut from the crystal at rev-vdW-DF2's lattice (a = 4.810, c = 6.607 Å), and is 7.6 Å thick, with its lowest 52% of atoms held and Si outermost. In rev-vdW-DF2 it had the lowest surface energy, by only 1 to 3%, of 24 endings of 6 low-index faces that aren't polar, each in its smallest cell, at chemical potentials midway between those of the film's equilibria with its two neighbouring solids. In rev-vdW-DF2's tests of this slab with Cl, CO and an adatom, a finer k-mesh than the energies' moved an energy of adsorption by up to 0.006 eV (0.5%), a wider cell (where the site was the same) by 0.01 eV (1.0%), and more held layers by 0.03 eV (2.5%), where the percentages are of those energies' mean size.", "method": "Plane-wave PAW DFT in our DFT code. rev-vdW-DF2 made the structures and vibrations, from starts that learned potentials proposed, and r²SCAN+rVV10, optB88-vdW and RPBE are single points on those structures. optB88-vdW is close kin to rev-vdW-DF2, so their agreement shows little. RPBE has no dispersion, so it binds large fragments too weakly, to the slab and to each other. A star marks what is adsorbed. Energies are electronic, with no zero-point energy unless they say so. PET-MAD ran with D3 dispersion. The slab is Nb27Si60, with its lowest 45 atoms held, in a cell of 1.53 nm² by 27.5 Å, with a dipole correction. Its k-mesh is 2×2 shifted for structures and 3×3 shifted for energies, which are extrapolated from a Gaussian smearing of 0.2 eV. Each energy had a search for lower electronic states. rev-vdW-DF2's also tested for a magnet, and the other methods have spin only where it found one. In a bond or a structure the slab's atoms are marked (s) and the layer's (l), and z is from the slab's highest atom under the layer alone. Atoms count as bonded within 1.22 times the sum of their covalent radii plus 0.1 Å, and hollows of different stacking aren't told apart. Wavenumbers are with the slab held still, so by the reduced mass the stretch of a bond to one of its atoms is too low, by up to about half where that atom is much the lighter. The layer is held still too, so the stretch of a heavy atom's bond to one of its light atoms can be several times too low. The layer's copies are spectators, and whatever the equation names is added to them. Every structure has that same count, which stay whole on the slab but are arranged anew, and its energy is taken against the layer alone, as its own search arranged it, which needn't be the lowest way. What is added can squeeze the spectators into the rest of a small cell, which can cost more than on a wide face at this coverage. Only a metal atom that is added, bare or in a complex, may bond to spectators, and not if one of its ligands is their like. Any other bond to one counts as another species, and so as another step. Whether such a layer would form, or last at a process's temperature, isn't tested here. Each reactant and product is at its lowest found, in a cell of its own with the whole layer. But SiCl4* was sought by landing the free molecule, so a lower form may lie behind a barrier. A path may pass through such a form, and the values still count from the given one.", "the_layer_alone_in_rev-vdW-DF2": {"copies_by_their_bonds": {"Cl to 1 Nb and 1 Si": 9, "Cl to 1 Si": 4, "Cl to 2 Nb": 1}, "it_rebuilds_the_face": "It moves atoms of the slab by up to about 1.6 Å."}, "search": "The learned potential PET-MAD began 36 scans and 80 guesses with the bonds half made, tried tops in 96 further arrangements of the spectators, and refined the lowest. DFT tried 1 of its lowest paths, and a lower one may exist. Moves between sites, of the spectators too, are taken to be faster than the step.", "known_errors": ["Against 15 barriers of small molecules on Ru, Rh, Ir and NiAl, derived from measurements (three are those of functionals that match molecular beams, one of them RPBE), the mean absolute error was 0.41 eV (46% of the mean size) in rev-vdW-DF2, 0.50 (55%) in r²SCAN+rVV10, 0.35 (39%) in optB88-vdW and 0.16 (18%) in RPBE. On average rev-vdW-DF2 put the 7 from the gas 0.56 eV (77%) too low, the 5 splittings on the surface 0.29 eV (31%) too low and the 3 recombinations 0.28 eV (22%) too high. In rev-vdW-DF2, 29 differences between them of over 0.2 eV (0.87 on average) were 58% off, and 86% had the right sign. So rev-vdW-DF2 missed our pass mark (0.2 eV and 25%, with differences under 50% off and 85% right in sign). RPBE met it. Trends between faces are barely tested. No measured case had a halogen, a precursor or a large ligand, or was on Mo or a silicide.", "That check is of clean faces. Among spectators only two values were checked, water's binding among O on Ru and CO's barrier to burning among O on Rh (with 0.44 of a layer, against the measured 0.5), and the mean absolute error was 0.18 eV (20% of the mean size) in rev-vdW-DF2, 0.33 (37%) in r²SCAN+rVV10, 0.18 (21%) in optB88-vdW and 0.27 (30%) in RPBE. These are too few for a pass.", "A lower arrangement may exist. A fragment that is no step's reactant has seldom had such a start.", "Of 161 random states and tops on covered faces, a search twice as long from another seed found one lower by over 0.1 eV for 29 (18%), by 1.12 eV at most, and only a higher one for 25. It found one for 1 of the 2 that had none.", "In 14 random cases with no spin in the narrower cells, VASP's r²SCAN+rVV10 gave the saddles' heights over their two ends within 0.008 eV of this program's on average (1.0% of their mean size), and 0.04 eV at worst."], "outcome": "The top is a saddle that was converged on DFT's forces, with a negative curvature along its mode. DFT relaxations from its two sides gave the structures before and after it. Those could stop at 0.05 eV/Å, so either may be a shelf and no true minimum.", "top_above_the_reactants_eV": {"covered": {"r²SCAN+rVV10": 2.35, "RPBE": 2.89}, "clean": {"rev-vdW-DF2": 0.45, "r²SCAN+rVV10": 0.53, "optB88-vdW": 0.5, "RPBE": 0.76}}, "top_above_the_free_molecule_eV": {"covered": {"r²SCAN+rVV10": 1.96, "optB88-vdW": 1.63, "RPBE": 3.1, "signs": "agree"}, "clean": {"rev-vdW-DF2": 0.04, "r²SCAN+rVV10": 0.12, "optB88-vdW": -0.02, "RPBE": 0.98}}, "rates": {"about": "By transition-state theory, at kT/h over the highest in free energy of the top and the two sides, with no tunnelling, diffusion or count of equivalent paths. Where two fragments meet, a constant is per site, and is to be multiplied by both coverages. The adsorbate's atoms vibrate harmonically on a rigid slab, with imaginary modes and those under 50 cm⁻¹ raised to that, which understates the entropy of what is loosely bound. They leave out the layer's own vibrations and the entropy of its arrangements. The products apart have no energy here, so no rise to them is counted.", "°C": [200, 300, 400], "forward": {"rev-vdW-DF2_zero_point_change_to_the_top_eV": -0.04, "rev-vdW-DF2_prefactor_over_the_top_at_300_°C_per_s": "5.6e+12", "log10_rate_constant_per_s": {"rev-vdW-DF2": [-9.8, -5.8, -3.0], "r²SCAN+rVV10": [-11.9, -7.6, -4.5], "optB88-vdW": [-9.7, -5.8, -3.0], "RPBE": [-17.7, -12.4, -8.6], "range": [8.0, 6.6, 5.6], "range_without_RPBE": [2.2, 1.8, 1.5]}}, "from_the_gas": {"about": "Of an ideal gas that is trapped at every collision, and then either leaves or takes this step, on 15 sites a nm². It assumes a free way to where the path begins, which may be a ready hole in the layer, so the real chance may be orders of magnitude lower.", "collisions_per_site_and_s_at_10_Pa": [6200.0, 5600.0, 5200.0], "log10_chance_per_collision_if_the_way_in_is_free": {"rev-vdW-DF2": [-22.1, -18.7, -16.2], "r²SCAN+rVV10": [-24.1, -20.3, -17.6], "optB88-vdW": [-20.5, -17.3, -15.0], "RPBE": [-36.2, -30.3, -26.1], "range": [15.7, 13.0, 11.1], "range_without_RPBE": [3.6, 3.0, 2.6]}}}, "in_rev-vdW-DF2": {"apart": {"SiCl4*": "it lies clear of the slab", "Cl*": "Cl to 1 Si"}, "along_the_path": {"before": {"eV_against_the_top_on_the_structures_mesh": -1.51, "parting_Cl1–Si2_Å": 2.04, "bonded": "it lies clear of the slab"}, "top": {"eV_against_the_top_on_the_structures_mesh": 0.0, "parting_Cl1–Si2_Å": 3.01, "bonded": "Cl to 1 Si"}, "after": {"eV_against_the_top_on_the_structures_mesh": -0.01, "parting_Cl1–Si2_Å": 3.26, "bonded": "Cl to 1 Si"}}, "at_the_top": {"bonds_to_the_slab_Å": {"Cl1–Si(s)": [2.17]}, "own_bonds_Å": {"Si2–Cl3": 2.07, "Si2–Cl4": 2.06, "Si2–Cl5": 2.07}, "bader_charge_e": -0.64, "bader_charges_e": {"Cl1": -0.69, "Cl3": -0.7, "Cl4": -0.7, "Cl5": -0.7}, "work_function_eV": {"the_layer_alone": 5.21, "with_it": 5.49}, "moment_of_the_cell_μB": 0.93, "wavenumbers_cm-1": "22i 14 17 30 34 44 111 119 151 154 214 245 407 536 544", "to_the_nearest_spectators_Å": ["Cl1–Cl(l) 3.33", "Cl1–Cl(l) 3.45", "Si2–Cl(l) 3.56"], "structure_Å": "Cl1 0.00 0.00 1.67; Si2 -2.07 0.17 3.86; Cl3 -1.71 2.12 4.44; Cl4 -1.10 -1.12 5.14; Cl5 -4.11 -0.19 3.94; Si(s) 0.36 0.59 -0.38; Cl(l) 3.05 1.31 1.88; Cl(l) 2.52 -2.29 1.07; Cl(l) -2.55 2.08 0.90"}}, "notes": ["In RPBE the reactant lies above the free molecule at this structure, so barriers and rates from that state mean little there."], "doubts": ["Some of these results are doubtful; see the notes after them."], "notes_on_the_results": {"doubts": ["SiCl4*, with the layer, moves an atom of the slab by about 1.4 Å, so it doesn't simply lie on the face as that was cut.", "Cl*, with the layer, moves an atom of the slab by about 2.04 Å, so it doesn't simply lie on the face as that was cut.", "The top, with the layer, moves an atom of the slab by about 1.61 Å, so it doesn't simply lie on the face as that was cut.", "Past the top one product has yet to bond to the surface. DFT didn't follow the rest of the way, so the barrier may be too low."]}, "run_times": ["a search for a fragment's layers with the learned potential PET-MAD (107 atoms): 3,596 s on 16 vCPUs (AMD EPYC).", "anneals by molecular dynamics, and relaxations with a learned potential, and not DFT (101 atoms): 86 s on one shared H100.", "relaxations with a learned potential, and not DFT (101 atoms): 1 s on one shared H100.", "rev-vdW-DF2 relaxation of a slab in our DFT code, 5 runs (101 atoms): 80 to 106 s each on 16 vCPUs (AMD EPYC).", "rev-vdW-DF2 single point on a slab in our DFT code, with a search for lower electronic states, 4 runs (101 to 106 atoms): 29 to 909 s each on 16 vCPUs (AMD EPYC, Intel Xeon).", "a search for a fragment's poses with the learned potential PET-MAD (92 atoms): 521 s on 16 vCPUs (AMD EPYC).", "a search for a step's saddles with the learned potential PET-MAD, 2 runs (92 to 106 atoms): 1,234 to 6,561 s each on 16 vCPUs (AMD EPYC, Intel Xeon).", "a search for a fragment's poses among spectators with the learned potential PET-MAD (106 atoms): 786 s on 16 vCPUs (AMD EPYC).", "rev-vdW-DF2 search for a saddle and its ends in our DFT code, with the learned potential PET-MAD choosing the steps, 2 runs (106 atoms): 1,989 to 3,313 s each on 16 vCPUs (AMD EPYC, Intel Xeon).", "r²SCAN+rVV10 single point on a slab in our DFT code, with a search for lower electronic states (101 atoms): 157 s on 16 vCPUs (AMD EPYC).", "optB88-vdW single point on a slab in our DFT code, with a search for lower electronic states (101 atoms): 201 s on 16 vCPUs (Intel Xeon).", "RPBE single point on a slab in our DFT code, with a search for lower electronic states (101 atoms): 46 s on 16 vCPUs (AMD EPYC).", "rev-vdW-DF2 relaxation of a held top in our DFT code, with the learned potential PET-MAD choosing the steps (106 atoms): 104 s on 16 vCPUs (AMD EPYC).", "r²SCAN+rVV10 single point on a slab in our DFT code, with a search for lower electronic states, 2 runs (106 atoms): 201 to 213 s each on 32 vCPUs (AMD EPYC).", "optB88-vdW single point on a slab in our DFT code, with a search for lower electronic states, 2 runs (106 atoms): 122 to 151 s each on 32 vCPUs (AMD EPYC).", "RPBE single point on a slab in our DFT code, with a search for lower electronic states, 2 runs (106 atoms): 308 to 379 s each on 32 vCPUs (AMD EPYC, Intel Xeon).", "rev-vdW-DF2 force constants of an adsorbate by finite differences in our DFT code, 2 runs (106 atoms): 713 to 782 s each on 16 vCPUs (AMD EPYC).", "rev-vdW-DF2 single point on a slab in our DFT code, with a search for lower electronic states (106 atoms): 128 s on 32 vCPUs (AMD EPYC)."]}